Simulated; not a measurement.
{"formula": "Y2Rh3Al", "space_group": "R-3m", "property": "electric field gradients and quadrupole couplings", "method": {"name": "r²SCAN", "program": "dft", "known_error": "In our tests on 74 crystals, 83 quadrupole couplings of various elements lay typically 10% from the measured ones, and within 25% four times in five, though small ones can be far off."}, "notes": ["The gradients are for atoms at rest. Vzz is the tensor's principal value of largest size. A coupling is the size of eQVzz/h, for the isotope's tabulated quadrupole moment Q (Stone, IAEA, INDC(NDS)-0833, 2021)."], "caution": "Some of these results are doubtful; see the notes after them.", "structure": {"cell": {"a": 5.625, "c": 11.667}, "sites": [["Y", "6c", 0, 0, 0.3686], ["Rh", "9d", 0.5, 0, 0.5], ["Al", "3a", 0, 0, 0]], "relaxed_in": "r²SCAN", "starting_structure": "a calculated one from the Alexandria database"}, "values": {"sites": {"Y": {"Vzz_1e21_V_per_m2": 4.52, "asymmetry": 0.0}, "Rh": {"Vzz_1e21_V_per_m2": 13.1, "asymmetry": 0.72}, "Al": {"Vzz_1e21_V_per_m2": -2.75, "asymmetry": 0.0, "Vzz_axis": "along c", "isotope": "27Al", "quadrupole_coupling_size_MHz": 9.75, "highest_NQR_line_MHz": 2.92}}}, "ground_state": {"method": "r²SCAN", "program": "dft", "energy_above_hull_meV_per_atom": 24, "magnetic_order": "none"}, "notes_on_the_results": {"notes": ["By Löwdin's projections, Al's p orbital along the axis of Vzz holds 0.84 electrons, and the two across it 0.74 each on average. These counts move charge from anions to cations, so they compare only between sites with like neighbours, and to about 0.03 electron. In our tests an imbalance of under 0.2 electron followed the gradient poorly.", "At Y and Rh, a coarser mesh of k-points may change the gradient by up to a quarter, or by 0.04 × 10²¹ V/m² where it is small."]}, "run_times": {"this_property": ["r²SCAN single point with electric field gradients (6 atoms, 16×16×16 k-mesh): 11 s on 16 vCPUs (AMD EPYC).", "r²SCAN single point with electric field gradients (6 atoms, 13×13×13 k-mesh): 24 s on 4 vCPUs (AMD EPYC).", "r²SCAN single point (6 atoms, 10×10×10 k-mesh): 17 s on 4 vCPUs (AMD EPYC).", "Together these used 5.7 vCPU-minutes."]}}